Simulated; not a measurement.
{"formula": "BaPr2Sc2O7", "space_group": "P4_2/mnm", "property": "effective masses", "method": {"name": "r²SCAN without spin–orbit coupling or phonons, as the bare bands' conductivity masses, averaged over each edge's carriers at 300 K", "program": "Our DFT code and BoltzTraP2 26.3.1"}, "notes": ["A carrier's mass is the harmonic mean over directions.", "The distance to the next band is the least at one k-point, among the states within 0.1 eV of the edge.", "Real 4f levels, which are left out, can lie within the gap, and then take the place of a band edge.", "Coordinates of k are in the reciprocal axes of the conventional cell.", "The remaining notes are on the crystal's structure and ground state.", "Pr is calculated as trivalent, with its 4f electrons held in the core, so their moment and levels are left out. Its PAW file is pslibrary's, regenerated with an added f projector that was set by agreement with VASP.", "Pr's filled 4f level can really lie above the anions' bands, and narrow the gap greatly.", "The gap in r²SCAN is usually too narrow, unless a real 4f level lies inside it."], "caution": "Some of these results are doubtful; see the notes after them.", "values": {"electron_mass_mₑ": 0.84, "electron_masses_by_direction_mₑ": {"in the ab plane": 0.57, "along c": 15}, "electron_density_of_states_mass_mₑ": 1.2, "effective_density_of_conduction_states_at_300_K_per_cm3": 3.4e+19, "conduction_bottom_at": "Γ", "distance_to_the_next_conduction_band_eV": 0.0, "hole_mass_mₑ": 7.3, "hole_masses_by_direction_mₑ": {"in the ab plane": 7.1, "along c": 7.8}, "hole_density_of_states_mass_mₑ": 10, "effective_density_of_valence_states_at_300_K_per_cm3": 7.9e+20, "valence_top_at": "near k = (0.28, 0.28, 0)", "distance_to_the_next_valence_band_eV": 0.0}, "structure": {"cell": {"a": 5.812, "c": 20.51}, "sites": [["Ba", "4f", 0.2408, 0.2408, 0], ["Pr", "8j", 0.2278, 0.2278, 0.1836], ["Sc", "8j", 0.2436, 0.2436, 0.3996], ["O", "4e", 0, 0, 0.0939], ["O", "4e", 0, 0, 0.3736], ["O", "4g", 0.283, 0.717, 0], ["O", "8h", 0, 0.5, 0.1116], ["O", "8j", 0.3087, 0.3087, 0.2918]], "relaxed_in": "r²SCAN", "starting_structure": "a calculated one from the Materials Project"}, "ground_state": {"method": "r²SCAN", "program": "our DFT code", "energy_above_hull_meV_per_atom": 0, "magnetic_order_without_4f_moments": "none"}, "notes_on_the_results": {"on_the_method": {"known_error": "We have no test on bands as narrow as its holes', whose masses depend strongly on the functional, and whose real carriers often hop as small polarons."}}, "run_times": {"this_property": ["Our DFT code, r²SCAN single point with band energies, 6 runs (48 atoms, 16 k-points): from 15 s (bands at 16 k-points) to 3.0 min (bands at 320 k-points) on 16 vCPUs (AMD EPYC), summing to 8.8 min.", "Our DFT code, r²SCAN single point with band energies (48 atoms, 16 k-points, bands at 1 k-point): 23 s on 4 vCPUs (AMD EPYC).", "BoltzTraP2, band interpolation and Boltzmann transport (48 atoms, 21 bands, 292 irreducible k-points): 7 s on 4 vCPUs (AMD EPYC).", "Together these used 2.4 vCPU-hours."]}}